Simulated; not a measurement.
{"formula": "Y2HfN3", "space_group": "P-3m1", "property": "electric field gradients and quadrupole couplings", "method": {"name": "r²SCAN", "program": "dft", "known_error": "In our tests on 74 crystals, 83 quadrupole couplings of various elements lay typically 10% from the measured ones, and within 25% four times in five, though small ones can be far off."}, "notes": ["The gradients are for atoms at rest. Vzz is the tensor's principal value of largest size. A coupling is the size of eQVzz/h, for the isotope's tabulated quadrupole moment Q (Stone, IAEA, INDC(NDS)-0833, 2021). A site's number counts its element's sites in the structure's order.", "Spin–orbit coupling is left out, which can move the gradients at and beside Hf. In our tests it moved some heavy elements' by next to nothing, and Bi's in Bi₂Se₃ by over half."], "caution": "Some of these results are doubtful; see the notes after them.", "values": {"sites": {"Y": {"Vzz_1e21_V_per_m2": -2.16, "asymmetry": 0.0}, "Hf": {"Vzz_1e21_V_per_m2": 5.02, "asymmetry": 0.0, "isotope": "177Hf", "quadrupole_coupling_size_MHz": 409, "highest_NQR_line_MHz": 87.7}, "N1": {"Vzz_1e21_V_per_m2": 0.61, "asymmetry": 0.0, "Vzz_axis": "along c", "isotope": "14N", "quadrupole_coupling_size_MHz": 0.3, "highest_NQR_line_MHz": 0.225}, "N2": {"Vzz_1e21_V_per_m2": -0.53, "asymmetry": 0.0, "Vzz_axis": "along c", "isotope": "14N", "quadrupole_coupling_size_MHz": 0.264, "highest_NQR_line_MHz": 0.198}}}, "structure": {"cell": {"a": 3.346, "c": 8.304}, "sites": [["Y", "2d", "1/3", "2/3", 0.3306], ["Hf", "1a", 0, 0, 0], ["N", "1b", 0, 0, 0.5], ["N", "2d", "1/3", "2/3", 0.8531]], "relaxed_in": "r²SCAN", "starting_structure": "a calculated one from the Open Quantum Materials Database"}, "ground_state": {"method": "r²SCAN", "program": "dft", "energy_above_hull_meV_per_atom": 9, "magnetic_order": "none"}, "notes_on_the_results": {"notes": ["By Löwdin's projections, N1's p orbital along the axis of Vzz holds 1.41 electrons, and the two across it 1.43 each on average; N2's p orbital along the axis of Vzz holds 1.43 electrons, and the two across it 1.42 each on average. These counts move charge from anions to cations, so they compare only between sites with like neighbours, and to about 0.03 electron. In our tests an imbalance of under 0.2 electron followed the gradient poorly.", "At Y and Hf, a coarser mesh of k-points may change the gradient by up to a quarter, or by 0.04 × 10²¹ V/m² where it is small."]}, "run_times": {"this_property": ["r²SCAN single point with electric field gradients (6 atoms, 4,608 k-points): 9 s on 16 vCPUs (AMD EPYC).", "r²SCAN single point with electric field gradients (6 atoms, 2,888 k-points): 20 s on 4 vCPUs (AMD EPYC).", "r²SCAN single point (6 atoms, 1,125 k-points): 10 s on 4 vCPUs (AMD EPYC).", "Together these used 4.4 vCPU-minutes."]}}